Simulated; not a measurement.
{"material": "amorphous Ti₀.₆Ta₀.₄O₂.₂ on Si", "family": "amorphous insulators on silicon, germanium and other cubic channels", "design": {"channel": "Si", "host": "Ti", "guest": "Ta", "share": 0.4, "nitrogen": 0}, "what": "one cell of amorphous Ti₀.₆Ta₀.₄O₂.₂", "formula": "Ta12Ti18O66", "method": "Quenched from the melt with the learned potential PET-MAD, which also gave the vibrations, and relaxed with its cell in r²SCAN (our DFT code). The gap with vibrations is from one snapshot, so its difference from the gap at rest is noisy. A gap is at Γ. It passes over one filled level for every 20 anions, and up to as many empty ones that are spread over fewer than ten atoms. The optical permittivity is from r²SCAN in VASP.", "check_against_measurements": {"summary": "This method failed its check, against internal photoemission from one group on 12 channels and photoemission from seven groups on silicon. Between channels, a change in the insulator's conduction edge over the channel's valence edge was 0.68 eV off (root mean square), where 0.5 was allowed and predicting no change gives 0.70. A change of insulator was 0.69 eV off for electrons, against 0.64, and 0.87 for holes, against 0.92. Without silica, both were about twice as far off as predicting no change. Against internal photoemission, the conduction edges of insulators other than silica lay 0.5 eV too low on silicon, on average, and 0.5 eV too high on germanium. Barriers for holes were 0.7 eV too high on average, and Al₂O₃'s and HfO₂'s on silicon 0.9 to 2.3 eV too high. Nine of the alloy channels weren't compared, SiGe among them. The channel's gap, which the barrier for electrons subtracts, is unchecked, as are the density, the permittivity and the bonds.", "properties": {}}, "caveats": ["By our own rule, a cell is partly crystallised if its cations' strongest Bragg peak is over half a perfect crystal's. Glassy ones have 0.15 to 0.4 of it, and some lie between.", "The hybrid's gaps of these glasses can miss those of real films by about 2 eV either way. Silica's is 9.9 eV against a measured 8.9 (Afanas'ev and Stesmans, 2000)."], "quench_ps": 13.8, "partly_crystallised": false, "density_g_cm3": 4.927, "optical_permittivity_zz": 4.384, "gap_ev": {"r2scan": 3.519, "hse06": 4.698, "dielectric_dependent_pbe0": 5.256, "dielectric_dependent_pbe0_with_vibrations": 4.906}, "cations": {"Ta": {"anions_around": 5.583, "median_bond_angstrom": 1.945}, "Ti": {"anions_around": 5.167, "median_bond_angstrom": 1.907}}, "largest_force_left_ev_angstrom": 0.059, "structure_from_learned_potential": {"lattice_angstrom": [[11.201, 0.0, 0.0], [0.0, 11.201, 0.0], [0.0, 0.0, 11.201]], "sites_fractional": [["O", 0.7507, 0.301, 0.1427], ["Ta", 0.3043, 0.6825, 0.1461], ["O", 0.283, 0.7241, 0.7756], ["O", 0.6845, 0.3834, 0.7706], ["Ti", 0.4799, 0.7765, 0.3681], ["O", 0.6754, 0.0402, 0.5044], ["O", 0.3129, 0.9222, 0.9169], ["Ti", 0.444, 0.4087, 0.5655], ["O", 0.172, 0.0637, 0.3146], ["O", 0.6297, 0.037, 0.1001], ["O", 0.5304, 0.8631, 0.9735], ["O", 0.1263, 0.0709, 0.0283], ["O", 0.7355, 0.5807, 0.8534], ["O", 0.2776, 0.3647, 0.0458], ["Ta", 0.2505, 0.9714, 0.058], ["Ti", 0.9372, 0.7387, 0.3497], ["O", 0.8803, 0.3901, 0.9043], ["O", 0.5095, 0.1438, 0.3124], ["Ti", 0.3145, 0.1629, 0.6812], ["O", 0.9713, 0.5704, 0.764], ["O", 0.9213, 0.9473, 0.3275], ["O", 0.1515, 0.2161, 0.6287], ["Ti", 0.3756, 0.8679, 0.5856], ["Ti", 0.0061, 0.1164, 0.9161], ["Ti", 0.5731, 0.4878, 0.8208], ["O", 0.7993, 0.8135, 0.7709], ["O", 0.3704, 0.6782, 0.9954], ["O", 0.8105, 0.81, 0.4496], ["O", 0.3574, 0.0558, 0.1563], ["O", 0.9022, 0.1756, 0.0208], ["O", 0.3744, 0.5208, 0.1792], ["O", 0.1577, 0.5859, 0.1176], ["Ti", 0.6877, 0.7094, 0.7231], ["Ta", 0.9934, 0.2003, 0.6122], ["O", 0.036, 0.3662, 0.1533], ["Ti", 0.2379, 0.3289, 0.8902], ["O", 0.59, 0.6605, 0.377], ["O", 0.9618, 0.1956, 0.4385], ["Ti", 0.9417, 0.8076, 0.8525], ["O", 0.6829, 0.7326, 0.112], ["O", 0.9515, 0.1238, 0.7535], ["O", 0.3048, 0.1841, 0.8371], ["O", 0.0936, 0.2638, 0.8989], ["O", 0.5962, 0.5103, 0.0228], ["Ti", 0.7396, 0.6129, 0.0223], ["O", 0.2569, 0.9891, 0.6647], ["O", 0.2713, 0.2954, 0.2672], ["O", 0.5149, 0.2874, 0.1275], ["Ti", 0.5888, 0.8643, 0.1207], ["Ta", 0.4225, 0.7884, 0.8588], ["Ti", 0.0225, 0.0572, 0.3842], ["O", 0.8673, 0.5276, 0.0922], ["O", 0.5154, 0.5067, 0.6694], ["O", 0.3501, 0.3233, 0.6587], ["O", 0.3476, 0.1495, 0.4685], ["Ta", 0.3208, 0.1465, 0.3024], ["Ti", 0.7248, 0.6645, 0.4742], ["O", 0.9735, 0.7419, 0.1874], ["Ta", 0.2349, 0.6268, 0.4582], ["O", 0.3174, 0.7092, 0.3212], ["Ti", 0.1835, 0.4304, 0.2024], ["Ta", 0.6395, 0.1697, 0.1917], ["O", 0.9718, 0.9502, 0.907], ["O", 0.2139, 0.8173, 0.5258], ["Ti", 0.7475, 0.9592, 0.3818], ["Ta", 0.8932, 0.3404, 0.0639], ["O", 0.0516, 0.7961, 0.7194], ["Ta", 0.1417, 0.6243, 0.7752], ["Ta", 0.8417, 0.4625, 0.7488], ["Ti", 0.996, 0.6483, 0.0664], ["O", 0.545, 0.6719, 0.8189], ["O", 0.4413, 0.4053, 0.8906], ["O", 0.7656, 0.5816, 0.6273], ["O", 0.1694, 0.5912, 0.6102], ["Ta", 0.5283, 0.1259, 0.4996], ["O", 0.0297, 0.0139, 0.545], ["O", 0.4667, 0.8724, 0.7201], ["Ti", 0.1258, 0.9037, 0.623], ["O", 0.1695, 0.5071, 0.3389], ["O", 0.7505, 0.1101, 0.298], ["O", 0.6287, 0.8897, 0.3009], ["O", 0.8436, 0.608, 0.3742], ["Ta", 0.4522, 0.4221, 0.0609], ["O", 0.4533, 0.7958, 0.1911], ["O", 0.0727, 0.6989, 0.4135], ["O", 0.2076, 0.8278, 0.1303], ["O", 0.9161, 0.3489, 0.6455], ["O", 0.8674, 0.7191, 0.9784], ["O", 0.6379, 0.7623, 0.585], ["O", 0.1998, 0.4824, 0.8347], ["O", 0.3488, 0.4969, 0.4707], ["O", 0.4003, 0.7193, 0.5171], ["O", 0.471, 0.1056, 0.6533], ["O", 0.5539, 0.2908, 0.5064], ["O", 0.0786, 0.7045, 0.9269], ["O", 0.4522, 0.9311, 0.4563]]}, "structure_after_r2scan": {"lattice_angstrom": [[11.029, -0.102, 0.003], [-0.102, 10.908, -0.129], [0.003, -0.129, 11.457]], "sites_fractional": [["O", 0.7675, 0.2947, 0.134], ["Ta", 0.3071, 0.684, 0.1522], ["O", 0.2817, 0.7206, 0.7811], ["O", 0.6678, 0.3726, 0.7621], ["Ti", 0.4835, 0.7755, 0.3732], ["O", 0.6832, 0.0469, 0.5086], ["O", 0.3066, 0.9279, 0.9258], ["Ti", 0.4599, 0.4262, 0.5655], ["O", 0.1809, 0.0582, 0.3091], ["O", 0.6456, 0.0331, 0.1086], ["O", 0.5305, 0.8669, 0.9834], ["O", 0.114, 0.0679, 0.0323], ["O", 0.7239, 0.5736, 0.8461], ["O", 0.2724, 0.3613, 0.0552], ["Ta", 0.245, 0.9756, 0.0664], ["Ti", 0.9377, 0.7425, 0.3428], ["O", 0.8675, 0.3878, 0.8917], ["O", 0.518, 0.1467, 0.3183], ["Ti", 0.3164, 0.1794, 0.6742], ["O", 0.9573, 0.58, 0.7618], ["O", 0.9233, 0.9458, 0.3225], ["O", 0.1621, 0.2423, 0.6106], ["Ti", 0.3821, 0.8753, 0.5915], ["Ti", 0.001, 0.0997, 0.9113], ["Ti", 0.5625, 0.4794, 0.8241], ["O", 0.7839, 0.7963, 0.7643], ["O", 0.3627, 0.6848, 0.0014], ["O", 0.817, 0.8119, 0.4527], ["O", 0.3613, 0.0648, 0.1542], ["O", 0.879, 0.1599, 0.9929], ["O", 0.3834, 0.5233, 0.1806], ["O", 0.1559, 0.5811, 0.1229], ["Ti", 0.6604, 0.6961, 0.7119], ["Ta", 0.0051, 0.2004, 0.6041], ["O", 0.0344, 0.3534, 0.1613], ["Ti", 0.22, 0.3325, 0.9037], ["O", 0.5883, 0.6519, 0.38], ["O", 0.975, 0.2006, 0.4338], ["Ti", 0.9273, 0.7905, 0.8397], ["O", 0.6833, 0.7205, 0.1105], ["O", 0.9961, 0.1136, 0.7456], ["O", 0.2727, 0.1951, 0.8263], ["O", 0.0667, 0.2808, 0.9391], ["O", 0.5961, 0.4986, 0.015], ["Ti", 0.7424, 0.602, 0.0156], ["O", 0.2606, 0.9979, 0.6664], ["O", 0.2784, 0.3002, 0.2728], ["O", 0.5195, 0.2825, 0.1321], ["Ti", 0.5951, 0.8598, 0.1247], ["Ta", 0.4195, 0.7945, 0.8675], ["Ti", 0.0304, 0.0579, 0.3767], ["O", 0.8798, 0.5197, 0.079], ["O", 0.5301, 0.5333, 0.6699], ["O", 0.3754, 0.3361, 0.6645], ["O", 0.3509, 0.155, 0.4707], ["Ta", 0.332, 0.1509, 0.3052], ["Ti", 0.7292, 0.6616, 0.4726], ["O", 0.9683, 0.7458, 0.1822], ["Ta", 0.233, 0.6287, 0.4605], ["O", 0.3189, 0.7114, 0.3274], ["Ti", 0.178, 0.4263, 0.2075], ["Ta", 0.6542, 0.1732, 0.1947], ["O", 0.9526, 0.9386, 0.9011], ["O", 0.2159, 0.8194, 0.5348], ["Ti", 0.7524, 0.9629, 0.3856], ["Ta", 0.9104, 0.3293, 0.0423], ["O", 0.0523, 0.7979, 0.719], ["Ta", 0.1366, 0.6243, 0.7702], ["Ta", 0.8301, 0.4577, 0.7444], ["Ti", 0.0011, 0.6513, 0.0623], ["O", 0.5345, 0.6697, 0.8346], ["O", 0.4277, 0.3997, 0.8969], ["O", 0.7595, 0.5752, 0.6178], ["O", 0.1617, 0.5893, 0.6075], ["Ta", 0.5346, 0.1326, 0.5013], ["O", 0.0346, 0.0154, 0.5349], ["O", 0.4696, 0.8721, 0.7283], ["Ti", 0.1249, 0.9112, 0.6266], ["O", 0.1666, 0.507, 0.3437], ["O", 0.7595, 0.1162, 0.3056], ["O", 0.6334, 0.8862, 0.306], ["O", 0.8432, 0.6063, 0.3667], ["Ta", 0.4504, 0.4145, 0.065], ["O", 0.4567, 0.7956, 0.1973], ["O", 0.0746, 0.7086, 0.4083], ["O", 0.2059, 0.8292, 0.1391], ["O", 0.9109, 0.3385, 0.6468], ["O", 0.8636, 0.7133, 0.9728], ["O", 0.6325, 0.7627, 0.5775], ["O", 0.1855, 0.4761, 0.8311], ["O", 0.3509, 0.497, 0.4748], ["O", 0.4009, 0.7219, 0.5212], ["O", 0.4732, 0.1122, 0.6517], ["O", 0.5658, 0.3021, 0.5082], ["O", 0.0789, 0.7026, 0.9238], ["O", 0.4584, 0.9366, 0.4621]]}, "run_times": ["r²SCAN and HSE06 on the channel's crystal in our DFT code (8 atoms): 26 s on 16 vCPUs (Intel Xeon).", "melt, quench and vibrations of the glass with PET-MAD, 6 runs (96 atoms): 2,387 to 5,076 s each on 4 vCPUs (AMD EPYC).", "r²SCAN relaxation of the glass in our DFT code, 6 runs (96 atoms): 138 to 1,057 s each on 16 vCPUs (AMD EPYC, Intel Xeon).", "levels of the glass in our DFT code, once with HSE06 and twice with dielectric-dependent PBE0, 6 runs (96 atoms): 223 to 655 s each on 16 vCPUs (AMD EPYC, Intel Xeon).", "melt and quench of the insulator on the channel with PET-MAD, 10 runs (216 atoms): 521 to 1,185 s each on 16 vCPUs (AMD EPYC, Intel Xeon).", "r²SCAN relaxation of the stack in our DFT code, 10 runs (216 atoms): 152 to 399 s each on 16 vCPUs (AMD EPYC, Intel Xeon)."]}